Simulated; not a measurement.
{"formula": "Ca4Al2(CO3)(OH)12·5H2O", "space_group": "P1", "property": "infrared spectrum", "method": {"name": "r²SCAN+rVV10, from the harmonic vibrations at Γ and the Born charges, with the response to a field in r²SCAN", "program": "dft", "known_error": "In our tests of r²SCAN on 200 measured infrared and Raman lines of 41 crystals, half of the frequencies were within 1.6% and nine in ten within 7%, soft ones worst, but no intensity was compared with a measurement."}, "notes": ["By symmetry, the optical modes are 144A, seen in both Raman and infrared spectra.", "Only a few kinds of bond are examined in naming a mode's motion, so it may also stretch others.", "The lines are at their harmonic, transverse frequencies. Stability away from Γ wasn't calculated. Intensities are areas, averaged over directions and for a mole of the formula as it's written. A relative one has the largest as 100. Only the main shares of the kinetic energy are given.", "Harmonic stretches of bonds to H lie several per cent above the real ones.", "The remaining notes are on the crystal's structure and ground state.", "The gap in r²SCAN+rVV10 is typically 20 to 30% too narrow, by our tests."], "values": {"infrared_active_lines": 144, "strongest_line_cm-1": 2936, "its_intensity_km_per_mol": 4329, "total_intensity_km_per_mol": 36283, "highest_polar_longitudinal_frequency_cm-1": 3837, "lines": [{"frequency_cm-1": 72, "symmetry": "A", "relative_intensity": 0, "raman_active": true, "kinetic_energy": "O 68%"}, {"frequency_cm-1": 93, "symmetry": "A", "relative_intensity": 0, "raman_active": true, "kinetic_energy": "O 61%, Ca 27%"}, {"frequency_cm-1": 95, "symmetry": "A", "relative_intensity": 0, "raman_active": true, "kinetic_energy": "O 67%, Ca 19%"}, {"frequency_cm-1": 102, "symmetry": "A", "relative_intensity": 0, "raman_active": true, "kinetic_energy": "O 70%, Ca 17%"}, {"frequency_cm-1": 110, "symmetry": "A", "relative_intensity": 0, "raman_active": true, "kinetic_energy": "O 76%", "motion": "shifts H₂O groups"}, {"frequency_cm-1": 120, "symmetry": "A", "relative_intensity": 0, "raman_active": true, "kinetic_energy": "O 75%"}, {"frequency_cm-1": 131, "symmetry": "A", "relative_intensity": 0, "raman_active": true, "kinetic_energy": "O 79%"}, {"frequency_cm-1": 136, "symmetry": "A", "relative_intensity": 0, "raman_active": true, "kinetic_energy": "O 79%"}, {"frequency_cm-1": 145, "symmetry": "A", "relative_intensity": 0, "raman_active": true, "kinetic_energy": "O 67%, Ca 25%"}, {"frequency_cm-1": 149, "symmetry": "A", "relative_intensity": 0, "raman_active": true, "kinetic_energy": "O 85%"}, {"frequency_cm-1": 154, "symmetry": "A", "relative_intensity": 0, "raman_active": true, "kinetic_energy": "O 66%, Ca 28%"}, {"frequency_cm-1": 158, "symmetry": "A", "relative_intensity": 0, "raman_active": true, "kinetic_energy": "O 69%, Ca 20%"}, {"frequency_cm-1": 160, "symmetry": "A", "relative_intensity": 0, "raman_active": true, "kinetic_energy": "O 79%", "motion": "shifts H₂O groups"}, {"frequency_cm-1": 164, "symmetry": "A", "relative_intensity": 0, "raman_active": true, "kinetic_energy": "Ca 55%, O 37%"}, {"frequency_cm-1": 171, "symmetry": "A", "relative_intensity": 0, "raman_active": true, "kinetic_energy": "O 76%, Ca 17%"}, {"frequency_cm-1": 176, "symmetry": "A", "relative_intensity": 0, "raman_active": true, "kinetic_energy": "O 73%, Ca 18%", "motion": "shifts H₂O groups"}, {"frequency_cm-1": 180, "symmetry": "A", "relative_intensity": 0, "raman_active": true, "kinetic_energy": "O 48%, Ca 39%"}, {"frequency_cm-1": 186, "symmetry": "A", "relative_intensity": 0, "raman_active": true, "kinetic_energy": "O 65%, Al 15%"}, {"frequency_cm-1": 188, "symmetry": "A", "relative_intensity": 0, "raman_active": true, "kinetic_energy": "O 78%"}, {"frequency_cm-1": 193, "symmetry": "A", "relative_intensity": 5, "raman_active": true, "kinetic_energy": "O 62%, Ca 30%"}, {"frequency_cm-1": 198, "symmetry": "A", "relative_intensity": 2, "raman_active": true, "kinetic_energy": "O 52%, Ca 41%"}, {"frequency_cm-1": 203, "symmetry": "A", "relative_intensity": 3, "raman_active": true, "kinetic_energy": "O 62%, Ca 31%"}, {"frequency_cm-1": 210, "symmetry": "A", "relative_intensity": 1, "raman_active": true, "kinetic_energy": "O 85%"}, {"frequency_cm-1": 216, "symmetry": "A", "relative_intensity": 1, "raman_active": true, "kinetic_energy": "O 44%, Al 26%, Ca 25%"}, {"frequency_cm-1": 223, "symmetry": "A", "relative_intensity": 0, "raman_active": true, "kinetic_energy": "O 80%", "motion": "shifts OH groups"}, {"frequency_cm-1": 228, "symmetry": "A", "relative_intensity": 0, "raman_active": true, "kinetic_energy": "O 61%, Ca 20%"}, {"frequency_cm-1": 233, "symmetry": "A", "relative_intensity": 1, "raman_active": true, "kinetic_energy": "O 78%"}, {"frequency_cm-1": 242, "symmetry": "A", "relative_intensity": 0, "raman_active": true, "kinetic_energy": "O 67%, Ca 24%"}, {"frequency_cm-1": 248, "symmetry": "A", "relative_intensity": 2, "raman_active": true, "kinetic_energy": "O 76%, Ca 18%", "motion": "shifts OH groups"}, {"frequency_cm-1": 250, "symmetry": "A", "relative_intensity": 0, "raman_active": true, "kinetic_energy": "O 62%, Ca 32%"}, {"frequency_cm-1": 258, "symmetry": "A", "relative_intensity": 3, "raman_active": true, "kinetic_energy": "Ca 49%, O 46%"}, {"frequency_cm-1": 260, "symmetry": "A", "relative_intensity": 10, "raman_active": true, "kinetic_energy": "O 57%, Ca 37%"}, {"frequency_cm-1": 264, "symmetry": "A", "relative_intensity": 2, "raman_active": true, "kinetic_energy": "O 76%"}, {"frequency_cm-1": 266, "symmetry": "A", "relative_intensity": 4, "raman_active": true, "kinetic_energy": "Ca 52%, O 44%"}, {"frequency_cm-1": 268, "symmetry": "A", "relative_intensity": 7, "raman_active": true, "kinetic_energy": "O 60%, Ca 34%"}, {"frequency_cm-1": 272, "symmetry": "A", "relative_intensity": 1, "raman_active": true, "kinetic_energy": "O 54%, Ca 38%"}, {"frequency_cm-1": 274, "symmetry": "A", "relative_intensity": 4, "raman_active": true, "kinetic_energy": "O 71%, Ca 22%"}, {"frequency_cm-1": 278, "symmetry": "A", "relative_intensity": 2, "raman_active": true, "kinetic_energy": "O 67%, Ca 28%"}, {"frequency_cm-1": 281, "symmetry": "A", "relative_intensity": 0, "raman_active": true, "kinetic_energy": "O 73%, Ca 19%"}, {"frequency_cm-1": 285, "symmetry": "A", "relative_intensity": 4, "raman_active": true, "kinetic_energy": "O 71%, Ca 18%"}, {"frequency_cm-1": 302, "symmetry": "A", "relative_intensity": 2, "raman_active": true, "kinetic_energy": "O 82%", "motion": "shifts OH groups"}, {"frequency_cm-1": 310, "symmetry": "A", "relative_intensity": 0, "raman_active": true, "kinetic_energy": "O 79%"}, {"frequency_cm-1": 321, "symmetry": "A", "relative_intensity": 5, "raman_active": true, "kinetic_energy": "O 72%, Ca 16%", "motion": "shifts OH groups"}, {"frequency_cm-1": 324, "symmetry": "A", "relative_intensity": 5, "raman_active": true, "kinetic_energy": "O 73%, Ca 16%", "motion": "shifts OH groups"}, {"frequency_cm-1": 336, "symmetry": "A", "relative_intensity": 0, "raman_active": true, "kinetic_energy": "O 69%", "motion": "shifts OH groups"}, {"frequency_cm-1": 342, "symmetry": "A", "relative_intensity": 3, "raman_active": true, "kinetic_energy": "O 87%", "motion": "shifts OH groups"}, {"frequency_cm-1": 345, "symmetry": "A", "relative_intensity": 1, "raman_active": true, "kinetic_energy": "O 56%, H 38%"}, {"frequency_cm-1": 353, "symmetry": "A", "relative_intensity": 0, "raman_active": true, "kinetic_energy": "O 70%, Ca 21%", "motion": "shifts OH groups"}, {"frequency_cm-1": 360, "symmetry": "A", "relative_intensity": 0, "raman_active": true, "kinetic_energy": "O 87%", "motion": "shifts OH groups"}, {"frequency_cm-1": 367, "symmetry": "A", "relative_intensity": 0, "raman_active": true, "kinetic_energy": "O 78%, H 16%"}, {"frequency_cm-1": 371, "symmetry": "A", "relative_intensity": 1, "raman_active": true, "kinetic_energy": "O 76%, H 23%", "motion": "shifts OH groups"}, {"frequency_cm-1": 384, "symmetry": "A", "relative_intensity": 0, "raman_active": true, "kinetic_energy": "O 89%", "motion": "shifts OH groups"}, {"frequency_cm-1": 388, "symmetry": "A", "relative_intensity": 0, "raman_active": true, "kinetic_energy": "O 87%", "motion": "shifts OH groups"}, {"frequency_cm-1": 402, "symmetry": "A", "relative_intensity": 0, "raman_active": true, "kinetic_energy": "O 86%", "motion": "shifts OH groups"}, {"frequency_cm-1": 406, "symmetry": "A", "relative_intensity": 4, "raman_active": true, "kinetic_energy": "O 70%, H 18%", "motion": "shifts OH groups"}, {"frequency_cm-1": 412, "symmetry": "A", "relative_intensity": 0, "raman_active": true, "kinetic_energy": "O 82%", "motion": "shifts OH groups"}, {"frequency_cm-1": 413, "symmetry": "A", "relative_intensity": 2, "raman_active": true, "kinetic_energy": "O 77%", "motion": "shifts OH groups"}, {"frequency_cm-1": 421, "symmetry": "A", "relative_intensity": 6, "raman_active": true, "kinetic_energy": "O 67%", "motion": "shifts OH groups"}, {"frequency_cm-1": 424, "symmetry": "A", "relative_intensity": 6, "raman_active": true, "kinetic_energy": "O 75%", "motion": "shifts OH groups"}, {"frequency_cm-1": 425, "symmetry": "A", "relative_intensity": 2, "raman_active": true, "kinetic_energy": "O 82%", "motion": "shifts OH groups"}, {"frequency_cm-1": 429, "symmetry": "A", "relative_intensity": 6, "raman_active": true, "kinetic_energy": "O 67%, Al 17%", "motion": "shifts OH groups"}, {"frequency_cm-1": 432, "symmetry": "A", "relative_intensity": 0, "raman_active": true, "kinetic_energy": "O 68%, Al 20%", "motion": "shifts OH groups"}, {"frequency_cm-1": 436, "symmetry": "A", "relative_intensity": 2, "raman_active": true, "kinetic_energy": "O 87%", "motion": "shifts OH groups"}, {"frequency_cm-1": 444, "symmetry": "A", "relative_intensity": 0, "raman_active": true, "kinetic_energy": "O 79%", "motion": "shifts OH groups"}, {"frequency_cm-1": 456, "symmetry": "A", "relative_intensity": 0, "raman_active": true, "kinetic_energy": "O 77%", "motion": "shifts OH groups"}, {"frequency_cm-1": 479, "symmetry": "A", "relative_intensity": 27, "raman_active": true, "kinetic_energy": "H 69%, O 22%"}, {"frequency_cm-1": 491, "symmetry": "A", "relative_intensity": 3, "raman_active": true, "kinetic_energy": "H 54%, O 29%, Al 16%"}, {"frequency_cm-1": 510, "symmetry": "A", "relative_intensity": 9, "raman_active": true, "kinetic_energy": "H 55%, O 24%, Al 20%"}, {"frequency_cm-1": 513, "symmetry": "A", "relative_intensity": 5, "raman_active": true, "kinetic_energy": "H 61%, O 19%, Al 19%"}, {"frequency_cm-1": 522, "symmetry": "A", "relative_intensity": 6, "raman_active": true, "kinetic_energy": "H 49%, O 30%, Al 19%", "motion": "stretches Al–O"}, {"frequency_cm-1": 526, "symmetry": "A", "relative_intensity": 4, "raman_active": true, "kinetic_energy": "O 43%, H 38%, Al 19%", "motion": "stretches Al–O"}, {"frequency_cm-1": 532, "symmetry": "A", "relative_intensity": 1, "raman_active": true, "kinetic_energy": "H 49%, O 47%"}, {"frequency_cm-1": 537, "symmetry": "A", "relative_intensity": 8, "raman_active": true, "kinetic_energy": "O 54%, Al 28%, H 18%", "motion": "shifts OH groups"}, {"frequency_cm-1": 542, "symmetry": "A", "relative_intensity": 0, "raman_active": true, "kinetic_energy": "O 65%, H 19%, Al 15%", "motion": "shifts OH groups"}, {"frequency_cm-1": 547, "symmetry": "A", "relative_intensity": 1, "raman_active": true, "kinetic_energy": "H 57%, O 37%"}, {"frequency_cm-1": 550, "symmetry": "A", "relative_intensity": 6, "raman_active": true, "kinetic_energy": "H 52%, O 36%"}, {"frequency_cm-1": 555, "symmetry": "A", "relative_intensity": 8, "raman_active": true, "kinetic_energy": "H 60%, O 21%, Al 19%"}, {"frequency_cm-1": 565, "symmetry": "A", "relative_intensity": 6, "raman_active": true, "kinetic_energy": "O 40%, Al 36%, H 23%", "motion": "stretches Al–O"}, {"frequency_cm-1": 573, "symmetry": "A", "relative_intensity": 3, "raman_active": true, "kinetic_energy": "H 54%, O 28%, Al 17%", "motion": "stretches Al–O"}, {"frequency_cm-1": 589, "symmetry": "A", "relative_intensity": 2, "raman_active": true, "kinetic_energy": "H 38%, O 33%, Al 27%", "motion": "stretches Al–O"}, {"frequency_cm-1": 602, "symmetry": "A", "relative_intensity": 3, "raman_active": true, "kinetic_energy": "H 86%", "motion": "turns OH groups"}, {"frequency_cm-1": 611, "symmetry": "A", "relative_intensity": 15, "raman_active": true, "kinetic_energy": "H 68%, O 17%"}, {"frequency_cm-1": 624, "symmetry": "A", "relative_intensity": 0, "raman_active": true, "kinetic_energy": "H 87%", "motion": "turns H₂O groups"}, {"frequency_cm-1": 642, "symmetry": "A", "relative_intensity": 4, "raman_active": true, "kinetic_energy": "H 90%"}, {"frequency_cm-1": 656, "symmetry": "A", "relative_intensity": 22, "raman_active": true, "kinetic_energy": "H 89%"}, {"frequency_cm-1": 668, "symmetry": "A", "relative_intensity": 1, "raman_active": true, "kinetic_energy": "H 78%, O 16%"}, {"frequency_cm-1": 690, "symmetry": "A", "relative_intensity": 1, "raman_active": true, "kinetic_energy": "O 56%, H 38%", "motion": "bends CO₃ groups"}, {"frequency_cm-1": 692, "symmetry": "A", "relative_intensity": 4, "raman_active": true, "kinetic_energy": "H 74%, O 24%", "motion": "turns OH groups"}, {"frequency_cm-1": 701, "symmetry": "A", "relative_intensity": 1, "raman_active": true, "kinetic_energy": "H 67%, O 29%", "motion": "turns OH groups"}, {"frequency_cm-1": 713, "symmetry": "A", "relative_intensity": 0, "raman_active": true, "kinetic_energy": "H 80%, O 18%", "motion": "turns OH groups"}, {"frequency_cm-1": 717, "symmetry": "A", "relative_intensity": 5, "raman_active": true, "kinetic_energy": "H 76%, O 21%", "motion": "turns OH groups"}, {"frequency_cm-1": 730, "symmetry": "A", "relative_intensity": 3, "raman_active": true, "kinetic_energy": "H 81%, O 17%", "motion": "turns OH groups"}, {"frequency_cm-1": 748, "symmetry": "A", "relative_intensity": 0, "raman_active": true, "kinetic_energy": "H 82%, O 15%", "motion": "turns OH groups"}, {"frequency_cm-1": 750, "symmetry": "A", "relative_intensity": 4, "raman_active": true, "kinetic_energy": "H 84%", "motion": "turns OH groups"}, {"frequency_cm-1": 762, "symmetry": "A", "relative_intensity": 1, "raman_active": true, "kinetic_energy": "H 88%", "motion": "turns OH groups"}, {"frequency_cm-1": 793, "symmetry": "A", "relative_intensity": 1, "raman_active": true, "kinetic_energy": "H 90%", "motion": "turns OH groups"}, {"frequency_cm-1": 799, "symmetry": "A", "relative_intensity": 5, "raman_active": true, "kinetic_energy": "H 88%", "motion": "turns OH groups"}, {"frequency_cm-1": 815, "symmetry": "A", "relative_intensity": 3, "raman_active": true, "kinetic_energy": "H 90%", "motion": "turns OH groups"}, {"frequency_cm-1": 825, "symmetry": "A", "relative_intensity": 3, "raman_active": true, "kinetic_energy": "H 78%"}, {"frequency_cm-1": 837, "symmetry": "A", "relative_intensity": 2, "raman_active": true, "kinetic_energy": "H 90%", "motion": "turns OH groups"}, {"frequency_cm-1": 860, "symmetry": "A", "relative_intensity": 5, "raman_active": true, "kinetic_energy": "H 93%", "motion": "turns OH groups"}, {"frequency_cm-1": 868, "symmetry": "A", "relative_intensity": 0, "raman_active": true, "kinetic_energy": "H 91%"}, {"frequency_cm-1": 876, "symmetry": "A", "relative_intensity": 2, "raman_active": true, "kinetic_energy": "H 54%, C 34%"}, {"frequency_cm-1": 903, "symmetry": "A", "relative_intensity": 2, "raman_active": true, "kinetic_energy": "H 91%", "motion": "turns OH groups"}, {"frequency_cm-1": 916, "symmetry": "A", "relative_intensity": 2, "raman_active": true, "kinetic_energy": "H 81%"}, {"frequency_cm-1": 918, "symmetry": "A", "relative_intensity": 6, "raman_active": true, "kinetic_energy": "H 92%", "motion": "turns OH groups"}, {"frequency_cm-1": 932, "symmetry": "A", "relative_intensity": 2, "raman_active": true, "kinetic_energy": "H 89%", "motion": "turns OH groups"}, {"frequency_cm-1": 948, "symmetry": "A", "relative_intensity": 0, "raman_active": true, "kinetic_energy": "H 93%", "motion": "turns OH groups"}, {"frequency_cm-1": 963, "symmetry": "A", "relative_intensity": 2, "raman_active": true, "kinetic_energy": "H 89%", "motion": "turns OH groups"}, {"frequency_cm-1": 993, "symmetry": "A", "relative_intensity": 5, "raman_active": true, "kinetic_energy": "H 92%"}, {"frequency_cm-1": 1004, "symmetry": "A", "relative_intensity": 3, "raman_active": true, "kinetic_energy": "H 94%", "motion": "turns H₂O groups"}, {"frequency_cm-1": 1010, "symmetry": "A", "relative_intensity": 7, "raman_active": true, "kinetic_energy": "H 95%", "motion": "turns H₂O groups"}, {"frequency_cm-1": 1015, "symmetry": "A", "relative_intensity": 0, "raman_active": true, "kinetic_energy": "H 94%", "motion": "turns OH groups"}, {"frequency_cm-1": 1020, "symmetry": "A", "relative_intensity": 3, "raman_active": true, "kinetic_energy": "H 94%", "motion": "turns OH groups"}, {"frequency_cm-1": 1086, "symmetry": "A", "relative_intensity": 0, "raman_active": true, "kinetic_energy": "O 96%", "motion": "stretches C–O symmetrically"}, {"frequency_cm-1": 1384, "symmetry": "A", "relative_intensity": 34, "raman_active": true, "kinetic_energy": "C 71%, O 26%", "motion": "stretches C–O antisymmetrically"}, {"frequency_cm-1": 1450, "symmetry": "A", "relative_intensity": 31, "raman_active": true, "kinetic_energy": "C 70%, O 26%", "motion": "stretches C–O antisymmetrically"}, {"frequency_cm-1": 1634, "symmetry": "A", "relative_intensity": 5, "raman_active": true, "kinetic_energy": "H 93%", "motion": "bends H₂O groups"}, {"frequency_cm-1": 1666, "symmetry": "A", "relative_intensity": 2, "raman_active": true, "kinetic_energy": "H 93%", "motion": "bends H₂O groups"}, {"frequency_cm-1": 1675, "symmetry": "A", "relative_intensity": 6, "raman_active": true, "kinetic_energy": "H 93%", "motion": "bends H₂O groups"}, {"frequency_cm-1": 1694, "symmetry": "A", "relative_intensity": 2, "raman_active": true, "kinetic_energy": "H 93%", "motion": "bends H₂O groups"}, {"frequency_cm-1": 1719, "symmetry": "A", "relative_intensity": 1, "raman_active": true, "kinetic_energy": "H 94%", "motion": "bends H₂O groups"}, {"frequency_cm-1": 2936, "symmetry": "A", "relative_intensity": 100, "raman_active": true, "kinetic_energy": "H 93%", "motion": "stretches O–H"}, {"frequency_cm-1": 2966, "symmetry": "A", "relative_intensity": 33, "raman_active": true, "kinetic_energy": "H 93%", "motion": "stretches O–H"}, {"frequency_cm-1": 3109, "symmetry": "A", "relative_intensity": 60, "raman_active": true, "kinetic_energy": "H 93%", "motion": "stretches O–H"}, {"frequency_cm-1": 3171, "symmetry": "A", "relative_intensity": 13, "raman_active": true, "kinetic_energy": "H 93%", "motion": "stretches O–H"}, {"frequency_cm-1": 3268, "symmetry": "A", "relative_intensity": 33, "raman_active": true, "kinetic_energy": "H 95%", "motion": "stretches O–H"}, {"frequency_cm-1": 3375, "symmetry": "A", "relative_intensity": 22, "raman_active": true, "kinetic_energy": "H 94%", "motion": "stretches O–H"}, {"frequency_cm-1": 3543, "symmetry": "A", "relative_intensity": 27, "raman_active": true, "kinetic_energy": "H 94%", "motion": "stretches O–H"}, {"frequency_cm-1": 3605, "symmetry": "A", "relative_intensity": 19, "raman_active": true, "kinetic_energy": "H 94%", "motion": "stretches O–H"}, {"frequency_cm-1": 3617, "symmetry": "A", "relative_intensity": 27, "raman_active": true, "kinetic_energy": "H 94%", "motion": "stretches O–H"}, {"frequency_cm-1": 3650, "symmetry": "A", "relative_intensity": 14, "raman_active": true, "kinetic_energy": "H 94%", "motion": "stretches O–H"}, {"frequency_cm-1": 3661, "symmetry": "A", "relative_intensity": 21, "raman_active": true, "kinetic_energy": "H 94%", "motion": "stretches O–H"}, {"frequency_cm-1": 3674, "symmetry": "A", "relative_intensity": 10, "raman_active": true, "kinetic_energy": "H 94%", "motion": "stretches O–H"}, {"frequency_cm-1": 3694, "symmetry": "A", "relative_intensity": 11, "raman_active": true, "kinetic_energy": "H 94%", "motion": "stretches O–H"}, {"frequency_cm-1": 3696, "symmetry": "A", "relative_intensity": 5, "raman_active": true, "kinetic_energy": "H 94%", "motion": "stretches O–H"}, {"frequency_cm-1": 3705, "symmetry": "A", "relative_intensity": 9, "raman_active": true, "kinetic_energy": "H 94%", "motion": "stretches O–H"}, {"frequency_cm-1": 3734, "symmetry": "A", "relative_intensity": 5, "raman_active": true, "kinetic_energy": "H 94%", "motion": "stretches O–H"}, {"frequency_cm-1": 3740, "symmetry": "A", "relative_intensity": 2, "raman_active": true, "kinetic_energy": "H 94%", "motion": "stretches O–H"}, {"frequency_cm-1": 3753, "symmetry": "A", "relative_intensity": 6, "raman_active": true, "kinetic_energy": "H 94%", "motion": "stretches O–H"}, {"frequency_cm-1": 3788, "symmetry": "A", "relative_intensity": 6, "raman_active": true, "kinetic_energy": "H 94%", "motion": "stretches O–H"}, {"frequency_cm-1": 3813, "symmetry": "A", "relative_intensity": 5, "raman_active": true, "kinetic_energy": "H 94%", "motion": "stretches O–H"}, {"frequency_cm-1": 3827, "symmetry": "A", "relative_intensity": 2, "raman_active": true, "kinetic_energy": "H 94%", "motion": "stretches O–H"}, {"frequency_cm-1": 3835, "symmetry": "A", "relative_intensity": 3, "raman_active": true, "kinetic_energy": "H 94%", "motion": "stretches O–H"}]}, "structure": {"cell": {"a": 5.716, "b": 8.35, "c": 9.65, "alpha": 65.93, "beta": 82.24, "gamma": 81.07}, "sites": [["Ca", "1a", 0, 0, 0], ["Ca", "1a", 0.0386, 0.239, 0.611], ["Ca", "1a", 0.5039, 0.5049, 0.4966], ["Ca", "1a", 0.5454, 0.7385, 0.1036], ["Al", "1a", 0.0262, 0.6182, 0.3017], ["Al", "1a", 0.5173, 0.1233, 0.8056], ["H", "1a", -0.0051, 0.5984, 0.8359], ["H", "1a", 0.0025, 0.6216, 0.5596], ["H", "1a", 0.0545, 0.6339, 0.0329], ["H", "1a", 0.0825, 0.2534, 0.121], ["H", "1a", 0.1911, 0.3427, 0.8411], ["H", "1a", 0.2098, 0.878, 0.2984], ["H", "1a", 0.2428, 0.1244, 0.3372], ["H", "1a", 0.2581, 0.6175, 0.7777], ["H", "1a", 0.312, 0.8334, 0.5721], ["H", "1a", 0.3459, 0.3963, 0.2669], ["H", "1a", 0.361, 0.8599, 0.8031], ["H", "1a", 0.4692, 0.4863, 0.9784], ["H", "1a", 0.5092, 0.1275, 0.2949], ["H", "1a", 0.5431, 0.1322, 0.5371], ["H", "1a", 0.4864, 0.1034, 0.0769], ["H", "1a", 0.5804, 0.7617, 0.6176], ["H", "1a", 0.6811, 0.3903, 0.8], ["H", "1a", 0.7212, 0.4089, 0.0355], ["H", "1a", 0.7095, 0.8374, 0.3437], ["H", "1a", 0.8377, 0.9098, 0.7586], ["H", "1a", 0.849, 0.3566, 0.308], ["H", "1a", 0.8803, 0.147, 0.2315], ["C", "1a", 0.9028, 0.945, 0.5038], ["O", "1a", 0.0891, 0.5498, 0.508], ["O", "1a", 0.1004, 0.006, 0.4983], ["O", "1a", 0.1538, 0.5522, 0.8683], ["O", "1a", 0.1774, 0.8315, 0.2277], ["O", "1a", 0.2075, 0.2311, 0.83], ["O", "1a", 0.3368, 0.5085, 0.2762], ["O", "1a", 0.3587, 0.1808, 0.2499], ["O", "1a", 0.3689, 0.9094, 0.8763], ["O", "1a", 0.4209, 0.7248, 0.6188], ["O", "1a", 0.4538, 0.1919, 0.5977], ["O", "1a", 0.5838, 0.053, 0.0117], ["O", "1a", 0.6257, 0.5186, 0.9755], ["O", "1a", 0.6662, 0.3372, 0.7303], ["O", "1a", 0.7158, 0.733, 0.3225], ["O", "1a", 0.7636, 0.0273, 0.3957], ["O", "1a", 0.8265, 0.0106, 0.7854], ["O", "1a", 0.8462, 0.8053, 0.6168], ["O", "1a", 0.8751, 0.4059, 0.378], ["O", "1a", 0.9253, 0.2227, 0.1223], ["O", "1a", 0.9588, 0.687, 0.0968]], "relaxed_in": "r²SCAN+rVV10", "starting_structure": "a measured one from the Crystallography Open Database"}, "ground_state": {"method": "r²SCAN+rVV10", "program": "dft", "energy_above_hull_meV_per_atom": 0, "magnetic_order": "none"}, "notes_on_the_results": {"notes": ["The Born charges, as means over directions and each element's atoms, are 2.28 for Ca, 2.74 for Al, 0.52 for H, 2.06 for C and −1.40 for O. A line's dipole needn't follow from the mean Born charges, since their principal values run from 0.22 to 1.64 for H, from 0.32 to 3.02 for C and from −2.60 to −0.70 for O."]}, "run_times": {"this_property": ["r²SCAN+rVV10 finite-difference Γ-point phonons with their ground state (49 atoms, 24 k-points): 32 min on 16 vCPUs (Intel Xeon).", "r²SCAN DFPT permittivity and Born charges with their ground state (49 atoms, 24 k-points, further k-points of its own for the field's response): 35 s on 16 vCPUs (Intel Xeon).", "Together these used 8.6 vCPU-hours."]}}